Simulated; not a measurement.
{"formula": "AgHg(SO4)2", "space_group": "C2/m", "property": "refractive index and optical absorption", "method": {"name": "r²SCAN by independent particles, moved to HSE06's gap, without excitons, local fields, phonons or spin–orbit coupling", "program": "dft", "known_error": "We have no test on magnets, and in our tests on 54 other crystals with direct gaps over 1.2 eV, it missed the refractive index measured below the gap by 3% on average."}, "notes": ["The onsets share the error of HSE06's gap. We have no test on such magnets, and in our tests on 44 magnetic insulators of 3d metals HSE06 missed the measured gap by 0.7 eV on average.", "The remaining notes are on the crystal's structure and ground state.", "r²SCAN can choose the wrong magnetic order, or give one to a crystal that really has none."], "caution": "The crystal's structure or ground state is in some doubt; see the notes after the results.", "values": {"refractive_index_at_long_wavelengths": 2.13, "electronic_permittivity": 4.52, "refractive_index_at_589_nm": 1.97, "refractive_index_at_589_nm_by_polarisation": {"at 35° from b": 1.86, "at 42° from a": 1.72, "at 28° from c": 2.42}, "birefringence_at_long_wavelengths": 0.431, "birefringence_at_589_nm": 0.699, "abbe_number": null, "onset_of_direct_absorption_at_1_per_μm_eV": 1.78, "onset_above_band_gap_eV": 0.1, "onset_of_direct_absorption_at_10_per_μm_eV": 1.8, "direct_absorption_at_589_nm_per_μm": 11, "efficiency_of_an_ideal_solar_cell_0.5_μm_thick_by_direct_absorption_percent": 25.5}, "structure": {"cell": {"a": 8.442, "b": 5.263, "c": 7.259, "beta": 95.98}, "sites": [["Ag", "2a", 0, 0, 0], ["Hg", "2c", 0, 0, 0.5], ["S", "4i", 0.3695, 0, 0.7572], ["O", "4i", 0.275, 0, 0.5752], ["O", "4i", 0.2815, 0, 0.9166], ["O", "8j", 0.0228, 0.2683, 0.237]], "relaxed_in": "r²SCAN", "starting_structure": "a calculated one, made by putting other elements into a structure from the Materials Project or the Crystallography Open Database and relaxing it with the learned potential PET-OMat"}, "ground_state": {"method": "r²SCAN", "program": "dft", "energy_above_hull_meV_per_atom": 21, "magnetic_order": "antiferromagnetic"}, "notes_on_the_results": {"notes": ["Every transition is moved up by 1.15 eV, which makes the least direct gap 1.78 eV, as in HSE06. The band gap in HSE06 is 1.68 eV, and without phonons nothing is absorbed between the two.", "The transition across r²SCAN's least direct gap is weak: its Kane energy 2|p|²/m is 0.09 eV, as a mean over polarisations. No transition at that point up to 3.0 eV higher has a mean Kane energy of 1 eV. But absorption is strong just above that gap, so the transition across the least direct gap doesn't describe the edge.", "Up to 9 eV, the mean ε₂, smoothed by 0.1 eV, has peaks of 5.2 at 1.9 eV, 4.9 at 2.4 eV, 1.6 at 5.3 eV and 1.2 at 8.3 eV.", "Light of 589 nm lies above the direct gap, so the index there is the real part of a complex one, which we haven't tested and which can change fast with the wavelength. The mean index doesn't rise from 656 nm to 486, where it is 2.80 and 1.42, so it has no Abbe number.", "Sunlight (AM1.5G) offers 23.1 mA/cm² above the band gap of 1.68 eV, of which a film 500 nm thick on a mirror, with no reflection at its front, absorbs 20.1 by direct transitions. With only the radiative loss of a perfect absorber with that gap, a film's efficiency would be 25.5%. That is as uncertain as the absorption near the edge.", "The shift exceeds the gap that it corrects, so the strength of the absorption near the edge is uncertain. Where that absorption is strong, the index is uncertain too, even at long wavelengths. In a magnet one shift for all transitions is crude, and those within an ion's own shell, which colour many such crystals, are missing. Its magnetic order, with its orbitals, has less symmetry than the given structure, and so adds to any difference between polarisations. Domains, or warmth, would average that part out. Local fields, which are strong in a molecule or a molecular ion, would lower the index most along its bonds, and can halve the birefringence. If p, d or f levels of Hg form a band edge, spin–orbit coupling mixes them, which can brighten a weak or forbidden transition, though not one that parity forbids.", "The remaining notes are on the crystal's structure and ground state.", "Without a U, the gap in r²SCAN of a compound with moments on an open d shell can be several times too narrow."]}, "run_times": {"this_property": ["HSE06 single point with band energies (24 atoms, 32 k-points, bands at 4 k-points, spin-polarised): 97 s on 16 vCPUs (Intel Xeon).", "r²SCAN single point with independent-particle optics (24 atoms, 144 k-points, 169 bands, k·p interpolation between the k-points, spin-polarised): 56 s on 16 vCPUs (AMD EPYC).", "r²SCAN single point with independent-particle optics (24 atoms, 144 k-points, 1 k-point for the optics, 31 empty bands, spin-polarised): 77 s on 16 vCPUs (Intel Xeon).", "Together these used 61 vCPU-minutes."]}}